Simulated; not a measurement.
{"formula": "TlFe2Cl6", "space_group": "C2", "property": "band gap", "method": {"name": "HSE06, without phonons or spin–orbit coupling, but for the values that name the coupling", "program": "dft", "known_error": "In our tests on 44 magnetic insulators of 3d metals, HSE06 missed the measured gap, mostly an edge of absorption, by 0.7 eV on average, and was usually too wide."}, "notes": ["Whether the gap is direct is judged in the zone of the magnetic cell, which is twice as large as the crystal's primitive cell and folds its bands.", "That is with the moments along c, and is only an estimate, since a magnet's band edges may be other states in the two methods.", "The remaining notes are on the crystal's structure and ground state.", "r²SCAN+U+rVV10 can choose the wrong magnetic order, or give one to a crystal that really has none.", "With a U, an order of the d orbitals can distort a crystal far more than it really does."], "structure": {"cell": {"a": 12.792, "b": 13.916, "c": 6.065, "beta": 97.38}, "sites": [["Tl", "2a", 0, 0, 0], ["Tl", "2b", 0, 0.2415, 0.5], ["Fe", "4c", 0.1905, 0.6966, 0.9885], ["Fe", "4c", 0.1939, 0.5296, 0.4711], ["Cl", "4c", 0.1007, 0.412, 0.2966], ["Cl", "4c", 0.1194, 0.8225, 0.8192], ["Cl", "4c", 0.1292, 0.0332, 0.482], ["Cl", "4c", 0.1327, 0.5588, 0.8258], ["Cl", "4c", 0.1363, 0.201, 0.9883], ["Cl", "4c", 0.1411, 0.6883, 0.3294]], "relaxed_in": "r²SCAN+U+rVV10 (U = 2.5 eV on Fe)", "starting_structure": "a calculated one from the Open Quantum Materials Database"}, "values": {"band_gap_eV": 1.8, "gap_type": "indirect", "least_direct_gap_eV": 1.88, "band_gap_with_spin_orbit_eV": 1.79, "sizes_of_the_largest_moments_within_atomic_spheres_μB": {"Fe": 3.9, "Cl": 0.17}}, "ground_state": {"method": "r²SCAN+U+rVV10", "program": "dft", "energy_above_hull_meV_per_atom": 98, "band_gap_eV": 1.29, "band_gap_with_spin_orbit_eV": 1.29, "magnetic_order": "antiferromagnetic"}, "notes_on_the_results": {"notes": ["The gap with spin–orbit coupling is HSE06's, less the 0.01 eV that the coupling takes from the gap in r²SCAN+U+rVV10 on this structure.", "The remaining notes are on the crystal's structure and ground state.", "The crystal's relaxation began in space group C2/c with 18 atoms in the primitive cell, and didn't keep that symmetry."]}, "run_times": {"this_property": ["HSE06 single point with band energies (36 atoms, 6 k-points, bands at 6 k-points, spin-polarised): 2.6 min on 32 vCPUs (Intel Xeon)."]}}